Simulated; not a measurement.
{"formula": "Yb7Au3", "space_group": "P6_3mc", "property": "relaxed structure and formation energy", "method": {"name": "r²SCAN", "program": "our DFT code", "known_error": "On alloys and other crystals with few anions or none in our tests, it missed measured formation enthalpies by 0.05 eV per atom and volumes by 1.5% on average. Its competing phases and elements may have used any of our builds. Put on one zero, their energies agreed within 0.13 meV per atom in nine of ten, but about one magnetic run in fifty ended in another state."}, "notes": ["A learned potential took the relaxation's first steps, and DFT finished it. No distortion of lower symmetry was looked for, except any that an order of spins or orbitals brings, so the crystal may be unstable against one.", "The hull is built from a list of measured and predicted phases of these elements, in the same method. Most of those were relaxed by a learned potential and then loosely by DFT, which in a few left the potential's cell as it was.", "In our tests the cohesive energies of 22 transition metals missed by 0.4 eV per atom on average, and a compound carries its elements' errors in proportion.", "The states at the Fermi level are averaged over about 0.1 eV.", "A label such as Yb1 counts that element's sites, in the structure's order.", "The formation energy is relative to fcc Yb and fcc Au.", "Our list of phases has no other structure of this formula, so none was compared.", "r²SCAN binds trivalent Yb too weakly, by about 0.6 eV for each Yb atom beyond its usual error, and divalent YbCl₂ by 0.4, in our tests against measurement. It also puts Yb's filled 4f levels too high, which narrows the gap of a compound of divalent Yb or closes it."], "values": {"formation_energy_eV_per_atom": -0.654, "energy_above_hull_meV_per_atom": 0, "cohesive_energy_eV_per_atom": 3.1, "band_gap_eV": 0.0, "states_at_fermi_level_per_eV_per_atom": 0.83, "unenhanced_sommerfeld_coefficient_mJ_per_K2_per_mol_of_atoms": 1.97, "density_g_per_cm3": 10.53, "volume_Å3_per_atom": 28.43, "magnetic_order": "none", "formation_energy_with_spin_orbit_eV_per_atom": -0.68, "band_gap_with_spin_orbit_eV": 0.0, "states_at_fermi_level_with_spin_orbit_per_eV_per_atom": null, "dimensions_of_bonding": 3, "is_polar": true, "nearest_neighbours_Å": {"Yb–Au": 2.93}, "neighbours": {"Yb1": "3 Au at 2.93 Å and 12 Yb at 3.62 to 3.96 Å", "Yb2": "4 Au (2 at 2.96, 1 at 3.00 and 1 at 3.79 Å) and 11 Yb at 3.67 to 3.89 Å", "Yb3": "4 Au (2 at 2.98 and 2 at 3.51 Å, the nearest two 94° apart) and 11 Yb at 3.49 to 3.96 Å", "Au": "9 Yb (6 at 2.93 to 3.00 and 3 at 3.51 to 3.79 Å)"}, "lowest_mixture_of_other_formulas": [{"formula": "Yb2Au", "space_group": "Pnma", "share_of_atoms": 0.9, "formation_energy_eV_per_atom": -0.724, "structure_is_from": "the Materials Project"}, {"formula": "Yb", "space_group": "Im-3m", "share_of_atoms": 0.1, "formation_energy_eV_per_atom": -0.024, "lies_below_the_elements_reference": true, "structure_is_from": "the Materials Project"}], "energy_above_that_mixture_meV_per_atom": 0}, "measured": ["Measured: volume 30.34 Å³/atom (diffraction)."], "structure": {"cell": {"a": 10.128, "c": 6.401}, "sites": [["Yb", "2b", "1/3", "2/3", 0], ["Yb", "6c", 0.126, 0.874, 0.2009], ["Yb", "6c", 0.4605, 0.5395, 0.488], ["Au", "6c", 0.1897, 0.8103, 0.7662]], "relaxed_in": "r²SCAN", "before_relaxation": {"source": "a calculated one from the Materials Project", "space_group": "P6_3mc", "cell": {"a": 10.343, "c": 6.493}, "sites": [["Yb", "2b", "1/3", "2/3", 0], ["Yb", "6c", 0.1264, 0.8736, 0.2188], ["Yb", "6c", 0.4598, 0.5402, 0.5142], ["Au", "6c", 0.1883, 0.8117, 0.78]]}}, "notes_on_the_results": {"notes": ["The values with spin–orbit coupling rest on a further run, with no atom moved. All the others leave it out. In our tests on six compounds, our DFT code and VASP differed by 0.01 eV per atom on average in the coupling's effect on the formation energy. The states vary steeply with energy near the Fermi level, so their average can be far from the density at that level itself.", "The relaxed crystal is itself among the listed phases, one from the Materials Project, and the Materials Project or the COD lists a sample in its space group.", "No lower state came from starting with parallel or opposed spins."]}, "run_times": {"relaxation_and_ground_state": ["Our DFT code, r²SCAN single point, 2 runs (20 atoms): 69 s (96 k-points, light settings) and 3.0 min (36 k-points, spin-polarised) on 4 vCPUs (Intel Xeon).", "Our DFT code, r²SCAN single point, 10 runs (20 atoms): from 19 s (200 k-points) to 86 s (96 k-points, spin-polarised, light settings) on 16 vCPUs, summing to 7.8 min.", "Our DFT code, r²SCAN relaxation (20 atoms, 96 k-points, 5 steps): 44 s on 16 vCPUs (AMD EPYC).", "Our DFT code, r²SCAN single point with band energies (20 atoms, 96 k-points, bands at 68 k-points): 1.9 min on 16 vCPUs (Intel Xeon).", "Our DFT code, r²SCAN single point with density of states (20 atoms, 45 k-points, 360-point k-mesh for the density of states): 29 s on 16 vCPUs (AMD EPYC).", "Our DFT code, r²SCAN+SOC single point with density of states (20 atoms, 45 k-points, 360-point k-mesh for the density of states): 3.0 min on 16 vCPUs (Intel Xeon).", "Together these used 4.0 vCPU-hours."]}}